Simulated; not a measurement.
{"formula": "SrSbSe2F", "space_group": "P4/nmm", "property": "electron–phonon coupling and superconductivity", "method": {"name": "An attempt at harmonic phonons and their coupling to the electrons by linear response in r²SCAN, without spin–orbit coupling", "program": "dft", "known_error": "In our tests on 39 superconductors it gave 0.3 to 5.5 times the measured transition temperature, and typically 1.3 times, on 20 its λ was typically 1.5 times the value inferred from experiment, and a few metals that hardly superconduct, or don't, got transitions of up to 12 K."}, "notes": ["The run wasn't on the structure given, but on the one to which it relaxes again in r²SCAN without dispersion forces.", "The remaining notes are on the crystal's structure and ground state.", "The ground state's two gaps alone don't show whether spin–orbit coupling has inverted the bands."], "caution": "Some of these results are doubtful; see the notes after them.", "values": {"electron_phonon_coupling_lambda": null, "superconducting_temperature_K": null}, "structure": {"origin_choice": 2, "cell": {"a": 4.082, "c": 14.319}, "sites": [["Sr", "2c", 0.25, 0.25, 0.099], ["Sb", "2c", 0.25, 0.25, 0.6331], ["Se", "2c", 0.25, 0.25, 0.3894], ["Se", "2c", 0.25, 0.25, 0.8094], ["F", "2a", 0.75, 0.25, 0]], "relaxed_in": "r²SCAN+rVV10", "starting_structure": "a calculated one from the Materials Project"}, "ground_state": {"method": "r²SCAN+rVV10", "program": "dft", "energy_above_hull_meV_per_atom": 0, "magnetic_order": "none"}, "notes_on_the_results": {"notes": ["With spin–orbit coupling the ground state has a gap, so the real crystal may be no metal, though it's calculated as one here.", "No value is given. On its mesh of k-points, and without spin–orbit coupling, r²SCAN gives it a gap of about 0.7 eV, so the linear response wasn't started. The crystal may be a semiconductor, or a semimetal whose small pockets that mesh misses.", "The remaining notes are on the crystal's structure and ground state.", "The ground state's bands, in r²SCAN+rVV10, touch or overlap only slightly, and that functional can close a real gap."]}, "run_times": {"this_property": ["r²SCAN single point (10 atoms, 36 k-points): 7 s on 4 vCPUs (AMD EPYC).", "r²SCAN relaxation (10 atoms, 72 k-points, 7 steps): 15 s on 4 vCPUs (AMD EPYC).", "r²SCAN relaxation (10 atoms, 243 k-points, 6 steps): 12 s on 16 vCPUs (AMD EPYC).", "Together these used 4.7 vCPU-minutes."]}}